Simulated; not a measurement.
{"formula": "AgBS2", "space_group": "P2_1", "property": "Bader charges", "method": {"name": "r²SCAN, with Bader's analysis of the density", "program": "our DFT code", "known_error": "In our tests on over 100 crystals, our DFT code's and VASP's mean charges of an element differed by 0.01 e in the median, and by about 0.3 e at most, in perchlorates, where our DFT code's match a calculation with all the electrons."}, "notes": ["Sites are numbered by element in the order of the structure's list, and are given only where an element's atoms differ by 0.05 e or more.", "A Bader charge is not an oxidation state: in a salt it's usually smaller, and in an alloy it also counts how the atoms share the space.", "Our own script averages the atoms' charges, and gives any maximum of the density on a bond between two like atoms of a non-metal or metalloid to those atoms.", "The remaining notes are on the crystal's structure and ground state.", "r²SCAN puts Cu's and Ag's filled d levels too high, so such a compound's gap is typically 0.6 to 1.1 eV too narrow, and can close."], "values": {"mean_charges_e": {"Ag": 0.46, "B": 1.74, "S": -1.1}, "charges_of_unlike_sites_e": {"S1": -1.17, "S2": -1.03}, "mean_basin_volumes_Å3": {"Ag": 20.6, "B": 4.4, "S": 25.8}}, "structure": {"cell": {"a": 4.269, "b": 4.854, "c": 7.511, "beta": 100.23}, "sites": [["Ag", "2a", 0.1778, 0, 0.1153], ["B", "2a", 0.102, 0.1016, 0.6133], ["S", "2a", 0.1599, 0.2962, 0.407], ["S", "2a", 0.2931, 0.2141, 0.8305]], "relaxed_in": "r²SCAN", "starting_structure": "a calculated one from the Alexandria database"}, "ground_state": {"method": "r²SCAN", "program": "our DFT code", "energy_above_hull_meV_per_atom": 72, "magnetic_order": "none"}, "notes_on_the_results": {"notes": ["The remaining notes are on the crystal's structure and ground state.", "The crystal lies 72 meV per atom above another structure of this formula, one built by analogy with a form of NaBS₂, in space group R3c."]}, "run_times": {"this_property": ["Our DFT code, r²SCAN single point with Bader charges (8 atoms, 270 k-points): 22 s on 4 vCPUs (AMD EPYC)."]}}